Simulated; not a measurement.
{"molecule": "InBr3(OMe2)", "what": "The cross section and rate for the ionisation of tribromo(dimethyl ether)indium by electrons, with its polarisability, in the gas", "formula": "C2H6Br3InO", "ligands": {"OMe2": "dimethyl ether"}, "about": "Each species is calculated as one molecule in vacuum, in its lowest form found. Molecules are chosen to fill series, and some have never been made.", "series": ["The ions of MBr3(OMe2), in the gas", "The ions of In(OMe2)X3, in the gas", "The ions of InBr3L (L neutral), in the gas"], "method": {"structure": "The lowest form found of the neutral, a singlet, from starts that the learned potential OrbMol-v2 proposed. It was relaxed in ωB97X-D3(BJ), in PySCF.", "cross_section": "The binary-encounter-Bethe (BEB) model of Kim and Rudd (Phys. Rev. A 50, 3954), a formula with no fitted constant, on the binding and kinetic energies of Hartree–Fock orbitals from PySCF 2.15.1. Those are in def2-TZVP. The level with the largest share (87%) of the orbital that ωB97X-D3(BJ)'s ion lacks is moved to ωB97M-V's vertical ionisation energy, as is any that lies above that, and the others keep Hartree–Fock's energies, which are often too deep. The rates depend strongly on those levels, so they're rougher than the peak. It's the total over all the ions that a collision gives, but leaves out excitation followed by autoionisation. Orbitals of like energies are listed together. Atoms beyond Ne have that basis uncontracted, and SBKJC core potentials, after Huo and Kim (Chem. Phys. Lett. 319, 576). Ionisation from those cores is left out.", "on_G₀W₀'s_levels": "The same sum, on ωB97X-D3(BJ)'s orbitals in that basis, with their binding energies from PySCF's G₀W₀ (density-fitted, by analytic continuation), and with no level moved. Each estimates a band of the photoelectron spectrum, without spin–orbit coupling, though beyond about 20 eV a real band often breaks up into satellites. Levels that DFT puts deeper than 40 eV only keep DFT's energies, and are marked so. A level's make-up is Löwdin's, in the free atoms' orbitals.", "dipole_and_polarisability": "ωB97M-V without its VV10 term, in PySCF, with all electrons in x2c-TZVPPall and diffuse functions. The polarisability is the electronic part alone, from the dipole in small static fields."}, "checks_against_measurements": ["On 13 measured peak cross sections of main-group molecules (etchants, CO2 and halides of Si, Ga, Ge and Sn), BEB on Hartree–Fock's levels is off by a mean of 1.54 Å² (20.6%), and it misses the limits that were set beforehand (20% in values, 50% in their differences, and 85% of those with the right sign). Its mean signed error is -9.8%, and its largest is 3.71 Å². Its differences between related molecules are 38% off, and 10 of the 11 that are clearly not zero have the right sign. On those 13, BEB on G₀W₀'s levels is off by 22.7%, and misses the limits too. On 7 more (alcohols, oxides of nitrogen and C2H2), which are too few to judge, the two are off by 12.5% and 20.6%, or 16.1% and 19.5% with a rough value for SiMe4.", "The rates, and the cross sections away from the peak, aren't checked.", "On 240 measured photoelectron bands up to 20 eV, of 50 small closed-shell molecules with no metal (matched in order), G₀W₀ is off by a mean of 0.24 eV (1.6%) and at most 1.0 eV, which passes the limit of 3% that was set beforehand. On 58 measured first bands of closed shells, many with heavy atoms, G₀W₀ is off by a mean of 0.15 eV (1.3%) and at most 0.5 eV, which passes the limit of 3% that was set beforehand. Radicals' aren't checked.", "On 16 measured polarisabilities (of hydrides, halides, three metallocenes and OsO4), ωB97M-V is off by a mean of 0.31 Å³ (3.6%), which passes the limit of 6% that was set beforehand, as do its trends. It had no case like this one, so this counts as unchecked."], "vertical_ionisation_energy_eV": {"ωB97M-V": 10.23, "PBE0-D3(BJ)": 9.76, "r²SCAN-D4": 9.5, "B2GP-PLYP-D3(BJ)": 10.21, "CCSD(T)": 10.28}, "Hartree–Fock_orbitals_[binding_eV,kinetic_eV,electrons]": [[11.0, 19.2, 4, "moved to the ionisation energy"], [11.1, 20.2, 2, "moved to the ionisation energy"], [11.2, 18.8, 4], [11.6, 18.5, 2], [12.4, 19.4, 4], [13.6, 44.7, 2], [14.4, 34.0, 2], [15.7, 33.6, 4], [16.4, 28.2, 2], [19.0, 44.0, 2], [19.5, 38.3, 2], [20.0, 38.5, 2], [25.3, 43.7, 2], [27.0, 31.0, 4], [27.5, 25.2, 2], [27.9, 41.5, 2], [29.5, 122.0, 4], [29.9, 105.7, 6], [39.5, 68.5, 2], [98.9, 89.6, 6], [146.1, 59.6, 2], [308.1, 436.0, 4], [561.9, 794.4, 2]], "BEB_cross_section_Å²": {"12 eV": 1.13, "15 eV": 4.3, "20 eV": 9.36, "30 eV": 16.0, "50 eV": 21.2, "70 eV": 22.1, "100 eV": 21.3, "200 eV": 16.7, "500 eV": 9.79, "1000 eV": 5.95}, "its_peak": {"eV": 70, "Å²": 22.1}, "BEB_rate_coefficient_for_Maxwellian_electrons_m³_per_s": {"kT = 2 eV": {"value": 6.5e-16, "with_the_methods'_highest_and_lowest_ionisation_energies": [6.4e-16, 8.9e-16]}, "kT = 3 eV": {"value": 5.3e-15, "with_the_methods'_highest_and_lowest_ionisation_energies": [5.3e-15, 6.6e-15]}, "kT = 5 eV": {"value": 3.4e-14, "with_the_methods'_highest_and_lowest_ionisation_energies": [3.3e-14, 3.8e-14]}, "kT = 10 eV": {"value": 1.7e-13, "with_the_methods'_highest_and_lowest_ionisation_energies": [1.6e-13, 1.8e-13]}}, "on_G₀W₀'s_levels": {"G₀W₀_levels_[binding_eV,kinetic_eV,electrons,make-up]": [[10.5, 18.9, 4, "100% Br 4p"], [10.5, 20.2, 6, "98% Br 4p"], [10.9, 20.1, 2, "88% Br 4p"], [11.7, 29.5, 2, "67% Br 4p"], [11.8, 19.5, 2, "86% Br 4p"], [12.3, 43.0, 2, "41% O 2p, 25% Br 4p"], [13.4, 41.4, 2, "30% O 2p, 26% Br 4p"], [14.6, 26.1, 2, "31% Br 4p, 21% In 5s"], [15.0, 33.0, 2, "55% C 2p, 35% H 1s"], [15.6, 28.8, 2, "60% C 2p, 37% H 1s"], [17.7, 35.8, 2, "44% C 2p, 32% O 2p"], [17.7, 45.1, 2, "39% C 2p, 36% O 2p"], [18.1, 37.0, 2, "35% O 2p, 35% C 2p"], [22.7, 45.5, 2, "35% H 1s, 34% C 2s"], [23.2, 51.2, 4, "59% Br 4s, 30% In 4d"], [23.7, 49.4, 2, "58% Br 4s, 30% In 4d"], [24.8, 49.9, 2, "40% C 2s, 24% H 1s"], [25.4, 117.2, 4, "95% In 4d"], [25.5, 82.1, 6, "67% In 4d, 28% Br 4s"], [33.7, 68.7, 2, "62% O 2s"], [86.4, 89.8, 6, "100% In 4p", "DFT's"], [129.5, 60.4, 2, "99% In 4s", "DFT's"], [282.0, 435.6, 4, "99% C 1s", "DFT's"], [525.4, 793.8, 2, "100% O 1s", "DFT's"]], "BEB_cross_section_Å²": {"12 eV": 1.36, "15 eV": 4.9, "20 eV": 10.4, "30 eV": 17.7, "50 eV": 23.3, "70 eV": 24.2, "100 eV": 23.2, "200 eV": 18.2, "500 eV": 10.6, "1000 eV": 6.46}, "its_peak": {"eV": 68, "Å²": 24.2}, "BEB_rate_coefficient_for_Maxwellian_electrons_m³_per_s": {"kT = 2 eV": 7.4e-16, "kT = 3 eV": 6e-15, "kT = 5 eV": 3.8e-14, "kT = 10 eV": 1.8e-13}, "agreement": "Its first level, at 10.39 eV, is within 1% of ωB97M-V's vertical ionisation energy without its spin–orbit shift. Its peak is 9% above that on Hartree–Fock's levels, and its rate at kT = 3 eV is 13% above theirs."}, "in_ωB97M-V": {"dipole_moment_D": 5.14, "mean_polarisability_Å³": 19.6}, "atoms_in_ωB97X-D3(BJ)_Å": "In 0.000 0.000 0.000; Br 2.079 -1.261 -0.325; Br -0.837 1.295 -1.894; Br -1.569 -0.839 1.673; C 1.452 1.274 2.478; O 0.956 1.655 1.186; C 1.874 2.481 0.454; H 1.649 2.180 3.070; H 2.373 0.678 2.369; H 0.670 0.674 2.961; H 1.390 2.736 -0.498; H 2.811 1.932 0.267; H 2.074 3.397 1.031", "run_times": ["ωB97X-D3(BJ) relaxations of a neutral species, with its vibrations, and its single points in four functionals and with spin–orbit coupling, and its ions at that structure, its Hartree–Fock orbitals and its dipole in small fields, in PySCF (13 atoms): 1,307 s on 8 vCPUs (AMD EPYC).", "ωB97X-D3(BJ) single points of a neutral and its cation, with the neutral's Hartree–Fock orbitals and G0W0 levels, in PySCF (13 atoms): 367 s on 8 vCPUs (AMD EPYC)."]}